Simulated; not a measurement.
{"formula": "Zn2OS", "space_group": "I-42d", "property": "surface energy and band edges", "of": {"face": "(0 0 1)", "termination": "half a plane of Zn, with OS at 1.24 Å beneath it as cut"}, "method": {"name": "r²SCAN on a slab, with HSE06 for the band edges that are marked so", "program": "dft", "known_error": "In our tests on ten faces, ionisation energies were on average 0.4 eV off in HSE06 and 0.8 in r²SCAN, and up to 1.1 and 1.7 too low (MgO), and seven faces' affinities 0.3 and 0.4 eV off on average, and up to 0.9 and 1.2; the surface energy is untested."}, "notes": ["The cut leaves half of one plane on each side, and a face that ends in a whole plane can have very different values.", "The cut breaks 8.1 Zn–O (2.00 Å) and 8.1 Zn–S (2.32 Å) bonds per nm², for the two new faces together.", "The slab is bare and stoichiometric. A learned potential (PET-OMat) chose its cut and starting positions, from which r²SCAN relaxed it, with its middle held. A reconstruction may have been missed.", "The remaining notes are on the crystal's structure and ground state.", "The gap of an oxide of Zn, Cd, In or tetravalent Sn in r²SCAN is often half the real one."], "structure": {"cell": {"a": 4.958, "c": 9.901}, "sites": [["Zn", "8d", 0.1943, 0.25, 0.125], ["O", "4a", 0, 0, 0], ["S", "4b", 0, 0, 0.5]], "relaxed_in": "r²SCAN", "starting_structure": "a calculated one from the Open Quantum Materials Database", "slab": {"atoms": 40, "thickness_A": 24.8, "surface_cell": {"a": 4.96, "b": 4.96, "gamma": 90.0}}}, "values": {"surface_energy_J_per_m2": 0.99, "ionisation_energy_eV": 5.71, "electron_affinity_eV": 3.99, "ionisation_energy_hse06_eV": 6.17, "electron_affinity_hse06_eV": 3.6, "gap_at_face_eV": 1.72, "tensile_surface_stress_averaged_over_directions_N_per_m": -0.3, "outer_atoms_move_out_from_slab_middle_A": {"Zn": -0.86}}, "ground_state": {"method": "r²SCAN", "program": "dft", "energy_above_hull_meV_per_atom": 65, "magnetic_order": "none"}, "run_times": {"this_property": ["The learned potential PET-OMat, first guess at the structure, which DFT may not use (8 atoms): 7 s on 4 vCPUs (Intel Xeon).", "The learned potential PET-OMat, screening and relaxations of candidate slabs, 4 runs (at most 128 atoms): from 38 s (1 face) to 4.4 min (13 faces) on 16 vCPUs, summing to 6.6 min.", "r²SCAN relaxation in a fixed cell, 6 runs (cell with vacuum): from 13 s (24 atoms, 16 k-points, 4 steps) to 59 s (80 atoms, 8 k-points, 6 steps) on 16 vCPUs (AMD EPYC), summing to 2.6 min.", "r²SCAN single point, 5 runs: from 5 s (8 atoms, 5×5×5 k-mesh) to 20 s (24 atoms, 16 k-points, cell with vacuum) on 4 vCPUs (AMD EPYC), summing to 63 s.", "r²SCAN single point, 5 runs (cell with vacuum): from 14 s (48 atoms, 6 k-points) to 39 s (80 atoms, 10 k-points) on 16 vCPUs (AMD EPYC), summing to 1.8 min.", "r²SCAN single point, 2 runs: 9 s (8 atoms, 112 k-points) and 11 s (16 atoms, 60 k-points) on 4 vCPUs.", "r²SCAN single point with band energies, 3 runs (cell with vacuum): from 36 s (40 atoms, 16 k-points, bands at 20 k-points) to 1.9 min (80 atoms, 10 k-points, bands at 18 k-points) on 16 vCPUs, summing to 3.1 min.", "r²SCAN single point with band energies (8 atoms, 75 k-points, bands at 1 k-point): 4 s on 4 vCPUs (AMD EPYC).", "HSE06 single point with band energies (8 atoms, 75 k-points, bands at 1 k-point): 17 s on 16 vCPUs (AMD EPYC).", "HSE06 single point, 3 runs (cell with vacuum): from 20 s (24 atoms, 4 k-points) to 90 s (48 atoms, 6 k-points) on 16 vCPUs (AMD EPYC), summing to 2.2 min.", "Together these used 4.6 vCPU-hours.", "These runs were for 3 cuts of its faces together."]}}